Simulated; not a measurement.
{"formula": "TlScIn2Cl6", "space_group": "R-3", "property": "electric field gradients and quadrupole couplings", "method": {"name": "r²SCAN+rVV10", "program": "dft", "known_error": "In our tests on 74 crystals, 83 quadrupole couplings of various elements lay typically 10% from the measured ones, and within 25% four times in five, though small ones can be far off."}, "notes": ["The gradients are for atoms at rest. Vzz is the tensor's principal value of largest size. A coupling is the size of eQVzz/h, for the isotope's tabulated quadrupole moment Q (Stone, IAEA, INDC(NDS)-0833, 2021).", "Spin–orbit coupling is left out, which can move the gradients at and beside Tl and In. In our tests it moved some heavy elements' by next to nothing, and Bi's in Bi₂Se₃ by over half.", "We haven't compared a gradient at Tl with measurement, so the known error doesn't cover it.", "The remaining notes are on the crystal's structure and ground state.", "The gap of a halide in r²SCAN+rVV10 is typically 25 to 35% too narrow, by our tests.", "With spin–orbit coupling a gap in r²SCAN+rVV10 is usually too narrow, so it needn't be nearer the real one than the gap without."], "caution": "Some of these results are doubtful; see the notes after them.", "structure": {"cell": {"a": 8.076, "c": 15.529}, "sites": [["Tl", "3a", 0, 0, 0], ["Sc", "3b", 0, 0, 0.5], ["In", "6c", 0, 0, 0.2577], ["Cl", "18f", 0.0326, 0.2625, 0.5944]], "relaxed_in": "r²SCAN+rVV10", "starting_structure": "a calculated one from the Alexandria database"}, "values": {"sites": {"Tl": {"Vzz_1e21_V_per_m2": 7.51, "asymmetry": 0.0}, "Sc": {"Vzz_1e21_V_per_m2": -0.21, "asymmetry": 0.0, "isotope": "45Sc", "quadrupole_coupling_size_MHz": 1.09, "highest_NQR_line_MHz": 0.234}, "In": {"Vzz_1e21_V_per_m2": -3.59, "asymmetry": 0.0, "isotope": "115In", "quadrupole_coupling_size_MHz": 67.0, "highest_NQR_line_MHz": 11.2}, "Cl": {"Vzz_1e21_V_per_m2": 3.87, "asymmetry": 0.99, "isotope": "35Cl", "quadrupole_coupling_size_MHz": 7.64, "highest_NQR_line_MHz": 4.4}}}, "ground_state": {"method": "r²SCAN+rVV10", "program": "dft", "energy_above_hull_meV_per_atom": 24, "magnetic_order": "none"}, "notes_on_the_results": {"notes": ["By Löwdin's projections, Cl's p orbital along the axis of Vzz holds 1.77 electrons, and the two across it 1.84 each on average. These counts move charge from anions to cations, so they compare only between sites with like neighbours, and to about 0.03 electron. In our tests an imbalance of under 0.2 electron followed the gradient poorly.", "Where the asymmetry is near 1, Vzz's sign and axis say little.", "The remaining notes are on the crystal's structure and ground state.", "The crystal's relaxation began in space group R3 with 10 atoms in the primitive cell, and ended within 0.03 Å of the higher symmetry of space group R-3."]}, "run_times": {"this_property": ["r²SCAN+rVV10 single point with electric field gradients (10 atoms, 162 k-points): 42 s on 4 vCPUs (Intel Xeon).", "r²SCAN+rVV10 single point (10 atoms, 162 k-points): 44 s on 4 vCPUs (Intel Xeon).", "Together these used 5.7 vCPU-minutes."]}}